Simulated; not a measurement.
{"formula": "Ca3LaFe4O12", "space_group": "Pm", "property": "relaxed structure and formation energy", "method": {"name": "r²SCAN+U (U = 2.5 eV on Fe)", "program": "dft", "known_error": "On oxides and halides with a U in our tests, it missed measured formation enthalpies by 0.03 eV per atom and volumes by 1% on average. Its competing phases and elements may have used any of our builds. Put on one zero, their energies agreed within 0.13 meV per atom in nine of ten, but about one magnetic run in fifty ended in another state."}, "notes": ["A learned potential took the relaxation's first steps, and DFT finished it. No distortion of lower symmetry was looked for, except any that an order of spins or orbitals brings, so the crystal may be unstable against one.", "The hull is built from a list of measured and predicted phases of these elements, in the same method. Most of those were relaxed by a learned potential and then loosely by DFT, which in a few left the potential's cell as it was.", "The energies of the metals with a U, and of O₂, F₂ and Cl₂, each have a shift that is fitted to measured formation enthalpies.", "A label such as Ca1 counts that element's sites, in the structure's order.", "The formation energy is relative to fcc Ca, double hcp La, Fe's fitted energy and O₂'s fitted energy.", "Our list of phases has no other structure of this formula, so none was compared.", "r²SCAN+U can choose the wrong magnetic order, or give one to a crystal that really has none."], "caution": "Some of these results are doubtful; see the notes after them.", "values": {"formation_energy_eV_per_atom": -2.384, "energy_above_hull_meV_per_atom": 1, "band_gap_eV": 0.0, "states_at_fermi_level_per_eV_per_atom": 0.03, "unenhanced_sommerfeld_coefficient_mJ_per_K2_per_mol_of_atoms": 0.07, "density_g_per_cm3": 5.04, "volume_Å3_per_atom": 11.12, "magnetic_order": "antiferromagnetic", "kind_of_order_is_decided_in_this_method": false, "net_moment_μB_per_formula_unit": 0.0, "dimensions_of_bonding": 3, "is_polar": true, "nearest_neighbours_Å": {"Fe–O": 1.9, "Ca–O": 2.33, "La–O": 2.42}, "neighbours": {"Ca1": "10 O (8 at 2.35 to 2.65 and 2 at 3.02 to 3.07 Å) [2 more O at 3.22 Å]", "Ca2": "12 O at 2.33 to 3.16 Å [distorted CaO₁₂ cuboctahedron]", "Ca3": "10 O at 2.38 to 3.01 Å [2 more O at 3.22 Å]", "La": "10 O at 2.42 to 2.97 Å [2 more O at 3.14 Å]", "Fe1": "6 O at 1.91 to 1.99 Å [FeO₆ octahedron, angles 86 to 93°]", "Fe2": "6 O at 1.90 to 2.00 Å [FeO₆ octahedron]", "O1 and O2": "2 Fe at 1.91 to 1.92 Å (154 to 156° apart) and 4 Ca (2 at 2.33 to 2.46 and 2 at 3.02 to 3.07 Å)", "O3": "2 Fe at 2.00 Å (158° apart), 1 Ca at 2.38 Å and 2 La at 2.59 and 2.86 Å", "O4": "2 Fe at 1.99 Å (162° apart), 2 La at 2.42 and 2.97 Å and 2 Ca at 2.45 and 2.99 Å", "O5 and O8": "2 Fe at 1.90 to 1.97 Å (158 to 159° apart), 2 Ca at 2.42 to 2.65 Å and 1 La at 2.43 to 2.67 Å", "O6": "2 Fe at 1.91 and 1.97 Å (160° apart) and 3 Ca (1 at 2.40, 1 at 2.55 and 1 at 2.72 Å)", "O7": "2 Fe at 1.91 and 1.99 Å (154° apart), 2 Ca at 2.38 and 2.74 Å and 1 La at 2.59 Å"}, "shortest_distances_of_other_pairs_Å": {"Ca–Fe": 3.11, "La–Fe": 3.22, "Ca–La": 3.72, "Fe–Fe": 3.73, "Ca–Ca": 3.73}, "lowest_mixture_of_other_formulas": [{"formula": "CaFeO3", "space_group": "Pnma", "share_of_atoms": 0.75, "formation_energy_eV_per_atom": -2.231, "structure_is_from": "the Materials Project"}, {"formula": "LaFeO3", "space_group": "Pnma", "share_of_atoms": 0.25, "formation_energy_eV_per_atom": -2.848, "structure_is_from": "the Materials Project"}], "energy_above_that_mixture_meV_per_atom": 1}, "structure": {"cell": {"a": 5.378, "b": 7.658, "c": 5.4, "beta": 90.1}, "sites": [["Ca", "1a", 0, 0, 0], ["Ca", "1a", 0.4845, 0, 0.4948], ["Ca", "1b", 0.506, 0.5, 0.4247], ["La", "1b", 0.9928, 0.5, 0.9355], ["Fe", "2c", 0.4959, 0.2434, 0.9608], ["Fe", "2c", 0.9943, 0.2437, 0.4616], ["O", "1a", 0.5665, 0, 0.9382], ["O", "1a", 0.915, 0, 0.4478], ["O", "1b", 0.0652, 0.5, 0.461], ["O", "1b", 0.4414, 0.5, 0.9752], ["O", "2c", 0.2041, 0.2148, 0.743], ["O", "2c", 0.2707, 0.2122, 0.2457], ["O", "2c", 0.7179, 0.2914, 0.674], ["O", "2c", 0.7793, 0.281, 0.1831]], "relaxed_in": "r²SCAN+U (U = 2.5 eV on Fe)", "before_relaxation": {"source": "a guess, made by putting other elements into another crystal's structure, and relaxing or resizing it with learned potentials", "space_group": "Pm", "cell": {"a": 5.359, "b": 7.582, "c": 5.382, "beta": 90.05}, "sites": [["Ca", "1a", 0, 0, 0], ["Ca", "1a", 0.487, 0, 0.4969], ["Ca", "1b", 0.5004, 0.5, 0.4364], ["La", "1b", 0.9903, 0.5, 0.9454], ["Fe", "2c", 0.4939, 0.2452, 0.9671], ["Fe", "2c", 0.9937, 0.2458, 0.4677], ["O", "1a", 0.5576, 0, 0.9505], ["O", "1a", 0.9296, 0, 0.4625], ["O", "1b", 0.0577, 0.5, 0.4675], ["O", "1b", 0.4429, 0.5, 0.9804], ["O", "2c", 0.2117, 0.2188, 0.7502], ["O", "2c", 0.2693, 0.216, 0.2474], ["O", "2c", 0.7174, 0.2859, 0.6856], ["O", "2c", 0.7721, 0.2762, 0.1886]]}}, "notes_on_the_results": {"notes": ["The states at the Fermi level are averaged over about 0.1 eV. Its bands overlap so little that this average may be what gives it most of them, so they and the Sommerfeld coefficient are only rough.", "Through its 10 O, Ca1 shares faces with 3 Ca and 4 Fe, edges with 1 Ca, 2 La and 4 Fe, and corners with 8 Ca. Through its 12 O, Ca2 shares faces with 5 Ca and 8 Fe, an edge with 1 Ca, and corners with 4 Ca and 6 La. Through its 10 O, Ca3 shares faces with 2 Ca, 2 La and 4 Fe, edges with 2 La and 4 Fe, and corners with 8 Ca. Through its 10 O, La shares faces with 2 Ca and 4 Fe, edges with 4 Ca and 4 Fe, and corners with 6 Ca and 4 La. Through its 6 O, each Fe shares faces with 4 Ca and 1 La, edges with 2 Ca and 1 La, and corners with 6 Fe (Fe–O–Fe 154 to 162°).", "The relaxed crystal is itself among the listed phases, one built by analogy with a form of Ca₃LaMn₄O₁₂.", "The magnetic order is undecided, since the lowest states are too close to rank with confidence.", "Occupations of the d shells' natural orbitals, out of 1 for each spin, with U = 2.5 eV on Fe: Fe1, majority 1.00 × 3, 0.94, 0.93 and minority 0.29, 0.26, 0.14, 0.13, 0.12; Fe2, majority 1.00 × 3, 0.89, 0.82 and minority 0.32 × 2, 0.17, 0.15 × 2.", "The electrons with a U may settle in several states, and this is the lowest that a search found in this cell.", "It has no gap, as the valence and conduction bands overlap, by at least 0.03 eV.", "The crystal comes out as a metal with its U, which suits insulators: a U favours moments, and an order of charges or orbitals that would open a gap can be missed."]}, "run_times": {"relaxation_and_ground_state": ["The learned potential PET-OMat, first guess at the structure, which DFT may not use (20 atoms): 9 s on 4 vCPUs (AMD EPYC).", "r²SCAN+U single point, 6 runs: from 22 s (20 atoms, 36 k-points, spin-polarised) to 32 s (20 atoms, 108 k-points, light settings) on 4 vCPUs (AMD EPYC), summing to 2.8 min.", "r²SCAN+U single point, 44 runs (spin-polarised): from 14 s (20 atoms, 108 k-points, light settings) to 4.7 min (40 atoms, 256 k-points) on 16 vCPUs (AMD EPYC), summing to 41 min.", "r²SCAN+U search for the lowest filling of the orbitals, 2 runs (spin-polarised, light settings): 34 s (40 atoms, 9 k-points) and 41 s (20 atoms, 12 k-points) on 4 vCPUs (AMD EPYC).", "r²SCAN+U relaxation, 9 runs (spin-polarised): from 53 s (20 atoms, 200 k-points, 5 steps) to 3.7 min (40 atoms, 96 k-points, 10 steps) on 16 vCPUs (AMD EPYC), summing to 21 min.", "r²SCAN+U single point with band energies, 3 runs (40 atoms, 256 k-points, spin-polarised): from 2.6 min (bands at 10 k-points) to 5.6 min (bands at 172 k-points) on 16 vCPUs (AMD EPYC), summing to 11 min.", "Together these used 20 vCPU-hours."]}}